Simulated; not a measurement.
{"formula": "Rb3Sc3PaTe8", "space_group": "R-3m", "property": "relaxed structure and formation energy", "method": {"name": "r²SCAN+rVV10", "program": "dft", "known_error": "On compounds of Pa to Cm in our tests, with or without rVV10, it missed over 50 measured formation enthalpies by 0.07 to 0.08 eV per atom and 147 volumes by 2.2% on average. Its competing phases and elements may have used any of our builds. Put on one zero, their energies agreed within 0.13 meV per atom in nine of ten, but about one magnetic run in fifty ended in another state."}, "notes": ["A learned potential took the relaxation's first steps, and DFT finished it. No distortion of lower symmetry was looked for, except any that an order of spins or orbitals brings, so the crystal may be unstable against one.", "The values with spin–orbit coupling rest on a further run, with no atom moved and the spins started along c. All the others leave it out. With Pa to Cm we haven't tested the coupling's effect on the formation energy against measurement, and it can differ much between functionals and between programs.", "The hull is built from a list of measured and predicted phases of these elements, in the same method. Most of those were relaxed by a learned potential and then loosely by DFT, which in a few left the potential's cell as it was.", "In our tests the cohesive energies of 22 transition metals missed by 0.4 eV per atom on average, and a compound carries its elements' errors in proportion.", "In our tests the cohesive energies of Th to Cm missed by up to 1 eV per atom.", "A label such as Te1 counts that element's sites, in the structure's order.", "The formation energy is relative to bcc Rb, hcp Sc (ferromagnetic in r²SCAN+rVV10, unlike the real metal; the moments lower that metal by about 40 meV per Sc atom), tetragonal Pa and trigonal Te.", "Our list of phases has no other structure of this formula, so none was compared.", "Few compounds of Pa have been made, so a missing competing phase is likelier than usual.", "A partly filled 5f shell has several states in r²SCAN, and a calculation can end in one that is up to 0.1 eV per atom above the lowest, with another gap and another ranking of the magnetic orders.", "The moments on protactinium are the spins alone, without the orbital moment, which opposes the spin and is usually as large or larger. The real moments on protactinium, and their order, may be quite different, or they may vanish.", "Protactinium has no stable isotope, so this crystal is radioactive.", "Its two gaps alone don't show whether spin–orbit coupling has inverted the bands.", "With spin–orbit coupling a gap in r²SCAN+rVV10 is usually too narrow, unless the bands are inverted, so it needn't be nearer the real one than the gap without.", "r²SCAN+rVV10 can choose the wrong magnetic order, or give one to a crystal that really has none."], "caution": "Some of these results are doubtful; see the notes after them.", "structure": {"cell": {"a": 8.587, "c": 25.493}, "sites": [["Rb", "9d", 0.5, 0, 0.5], ["Sc", "9e", 0.5, 0, 0], ["Pa", "3a", 0, 0, 0], ["Te", "6c", 0, 0, 0.2699], ["Te", "18h", 0.159, 0.841, 0.6007]], "relaxed_in": "r²SCAN+rVV10", "before_relaxation": {"source": "a calculated one from the Alexandria database", "space_group": "R-3m", "cell": {"a": 8.628, "c": 25.979}, "sites": [["Rb", "9d", 0.5, 0, 0.5], ["Sc", "9e", 0.5, 0, 0], ["Pa", "3a", 0, 0, 0], ["Te", "6c", 0, 0, 0.2705], ["Te", "18h", 0.1602, 0.8398, 0.602]]}}, "values": {"formation_energy_eV_per_atom": -1.389, "energy_above_hull_meV_per_atom": 2, "cohesive_energy_eV_per_atom": 4.19, "band_gap_eV": 0.49, "gap_is_direct": true, "least_direct_gap_eV": 0.49, "density_g_per_cm3": 5.03, "volume_Å3_per_atom": 36.18, "magnetic_order": "ferromagnetic", "kind_of_order_is_decided_in_this_method": false, "net_moment_μB_per_formula_unit": 1.0, "formation_energy_with_spin_orbit_eV_per_atom": -1.383, "band_gap_with_spin_orbit_eV": 0.31, "dimensions_of_bonding": 3, "is_polar": false, "nearest_neighbours_Å": {"Sc–Te": 2.95, "Pa–Te": 3.09, "Rb–Te": 3.61}, "neighbours": {"Rb": "6 Te (4 at 3.61 and 2 at 3.62 Å)", "Sc": "6 Te (4 at 2.95 and 2 at 2.96 Å) [ScTe₆ octahedron, angles 87 to 93°]", "Pa": "6 Te at 3.09 Å [PaTe₆ octahedron, angles 87 to 93°]", "Te1": "3 Sc at 2.96 Å and 3 Rb at 3.62 Å", "Te2": "2 Sc at 2.95 Å, 1 Pa at 3.09 Å and 2 Rb at 3.61 Å"}, "lowest_mixture_of_other_formulas": [{"formula": "RbScTe2", "space_group": "R-3m", "share_of_atoms": 0.4, "formation_energy_eV_per_atom": -1.474, "structure_is_by_analogy": true}, {"formula": "Rb2Pa2Te5", "space_group": "Cmce", "share_of_atoms": 0.3, "formation_energy_eV_per_atom": -1.2, "structure_is_from": "Alexandria"}, {"formula": "RbSc3Te5", "space_group": "C2/m", "share_of_atoms": 0.3, "formation_energy_eV_per_atom": -1.473, "structure_is_by_analogy": true}], "energy_above_that_mixture_meV_per_atom": 2}, "notes_on_the_results": {"notes": ["Another state ties with parallel spins, which are shown by convention.", "Through its 6 Te, Sc shares edges with 4 Sc and 2 Pa. Through its 6 Te, Pa shares edges with 6 Sc. That count leaves out Rb.", "The magnetic order is undecided, since the lowest states are too close to rank with confidence.", "The band gap is direct, at Γ. Both edges of the gap belong to the majority spin. The valence bands are as high at a point near k = (0.29, 0.38, 0.33), to within 0.01 eV. Here k is in the reciprocal axes of the conventional cell.", "In r²SCAN+rVV10, a gap as narrow as this crystal's is often half the real one, or less."]}, "run_times": {"relaxation_and_ground_state": ["The learned potential PET-MAD, first guess at the structure, which DFT may not use (15 atoms): 9 s on 4 vCPUs (AMD EPYC).", "r²SCAN+rVV10 single point (15 atoms, 25 k-points, spin-polarised): 3.6 min on 4 vCPUs (Intel Xeon).", "r²SCAN+rVV10 single point, 4 runs (spin-polarised): from 36 s (15 atoms, 4×4×4 k-mesh, light settings) to 95 s (15 atoms, 128 k-points) on 16 vCPUs (Intel Xeon), summing to 4.3 min.", "r²SCAN+rVV10 relaxation, 4 runs (spin-polarised): from 75 s (15 atoms, 108 k-points, 2 steps) to 3.0 min (15 atoms, 50 k-points, 7 steps) on 16 vCPUs (Intel Xeon), summing to 7.3 min.", "r²SCAN+rVV10 single point (15 atoms, 50 k-points, light settings): 23 s on 4 vCPUs (Intel Xeon).", "r²SCAN+rVV10 single point, 3 runs (spin-polarised, light settings): from 1.9 min to 2.5 min (both of those: 30 atoms, 32 k-points) on 16 vCPUs (Intel Xeon), summing to 6.4 min.", "r²SCAN+rVV10 single point with band energies, 3 runs (15 atoms, spin-polarised): from 43 s (25 k-points, bands at 10 k-points) to 79 s (98 k-points, bands at 49 k-points) on 16 vCPUs (Intel Xeon), summing to 2.9 min.", "r²SCAN+rVV10+SOC single point with band energies, 2 runs (15 atoms, 25 k-points): 13 s (with a search for the band edges over many further k-points) and 34 s (bands at 10 k-points) on 16 vCPUs.", "Together these used 6.0 vCPU-hours."]}}